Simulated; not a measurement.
{"formula": "CuZn6Ga2", "space_group": "Immm", "property": "electric field gradients and quadrupole couplings", "method": {"name": "r²SCAN", "program": "dft", "known_error": "In our tests on 74 crystals, 83 quadrupole couplings of various elements lay typically 10% from the measured ones, and within 25% four times in five, though small ones can be far off."}, "caution": "Some of these results are doubtful; see the notes after them.", "values": {"sites": null}, "structure": {"cell": {"a": 4.107, "b": 5.899, "c": 12.312}, "sites": [["Cu", "2a", 0, 0, 0], ["Zn", "4h", 0, 0.2701, 0.5], ["Zn", "8l", 0, 0.2407, 0.1604], ["Ga", "4i", 0, 0, 0.3344]], "relaxed_in": "r²SCAN", "starting_structure": "a calculated one from the Alexandria database"}, "ground_state": {"method": "r²SCAN", "program": "dft", "energy_above_hull_meV_per_atom": 92, "magnetic_order": "none"}, "notes_on_the_results": {"notes": ["The gradients are for atoms at rest. Vzz is the tensor's principal value of largest size, in 10²¹ V/m², and η its asymmetry. C_Q is the size of eQVzz/h, for ⁶³Cu, which has spin 3/2 and Q = −220 mb (Stone, IAEA, INDC(NDS)-0833, 2021). A site's number counts its element's sites in the structure's order. None is given as a value, since a gradient at Cu didn't settle.", "The gradient at Cu didn't settle, since its Vzz of about +0.14 changes by 0.19 on a coarser mesh of k-points.", "Vzz at other sites: Zn1 −1.29, Zn2 −0.98, Ga +0.60.", "At another element's site that isn't called unsure, a coarser mesh of k-points may change the gradient by up to a quarter, or by 0.04 × 10²¹ V/m² where it is small."]}, "run_times": {"this_property": ["r²SCAN single point with electric field gradients, 2 runs (9 atoms): 11 s (1,280 k-points) and 24 s (2,880 k-points) on 16 vCPUs."]}}